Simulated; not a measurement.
{"formula": "HgCdRe2O8", "space_group": "C2/m", "property": "electric field gradients and quadrupole couplings", "method": {"name": "r²SCAN+rVV10", "program": "dft", "known_error": "These runs use's own PAW data, which differ from the ground state's."}, "notes": ["The gradients are for atoms at rest. Vzz is the tensor's principal value of largest size. A coupling is the size of eQVzz/h, for the isotope's tabulated quadrupole moment Q (Stone, IAEA, INDC(NDS)-0833, 2021). A site's number counts its element's sites in the structure's order.", "Spin–orbit coupling is left out, which can move the gradients at and beside Hg and Re. In our tests it moved some heavy elements' by next to nothing, and Bi's in Bi₂Se₃ by over half.", "We haven't compared a gradient at Hg with measurement, so the known error doesn't cover it.", "The remaining notes are on the crystal's structure and ground state.", "The gap in r²SCAN+rVV10 is typically 20 to 30% too narrow, by our tests."], "caution": "Some of these results are doubtful; see the notes after them.", "values": {"sites": {"Hg": {"Vzz_1e21_V_per_m2": -2.27, "asymmetry": 0.97, "Vzz_axis": "along b", "isotope": "201Hg", "quadrupole_coupling_size_MHz": 21.2, "highest_NQR_line_MHz": 12.2}, "Cd": {"Vzz_1e21_V_per_m2": 5.2, "asymmetry": 0.4}, "Re": {"Vzz_1e21_V_per_m2": 0.49, "asymmetry": 0.16, "isotope": "187Re", "quadrupole_coupling_size_MHz": 23.1, "highest_NQR_line_MHz": 6.88}, "O1": {"Vzz_1e21_V_per_m2": 1.49, "asymmetry": 0.17, "isotope": "17O", "quadrupole_coupling_size_MHz": 0.925, "highest_NQR_line_MHz": 0.276}, "O2": {"Vzz_1e21_V_per_m2": 4.23, "asymmetry": 0.39, "isotope": "17O", "quadrupole_coupling_size_MHz": 2.62, "highest_NQR_line_MHz": 0.765}, "O3": {"Vzz_1e21_V_per_m2": 4.58, "asymmetry": 0.33, "isotope": "17O", "quadrupole_coupling_size_MHz": 2.84, "highest_NQR_line_MHz": 0.833}}}, "structure": {"cell": {"a": 10.558, "b": 6.247, "c": 7.625, "beta": 119.53}, "sites": [["Hg", "2a", 0, 0, 0], ["Cd", "2d", 0, 0.5, 0.5], ["Re", "4i", 0.2467, 0, 0.7518], ["O", "4i", 0.3657, 0, 1.0041], ["O", "4i", 0.3413, 0, 0.6196], ["O", "8j", 0.1387, 0.227, 0.691]], "relaxed_in": "r²SCAN+rVV10", "starting_structure": "a calculated one from the Alexandria database"}, "ground_state": {"method": "r²SCAN+rVV10", "program": "dft", "energy_above_hull_meV_per_atom": 47, "magnetic_order": "none"}, "notes_on_the_results": {"notes": ["Where the asymmetry is near 1, Vzz's sign and axis say little.", "The remaining notes are on the crystal's structure and ground state.", "The crystal's relaxation moved far from the starting structure."]}, "run_times": {"this_property": ["r²SCAN+rVV10 single point with electric field gradients (12 atoms, 180 k-points): 39 s on 4 vCPUs (Intel Xeon)."]}}